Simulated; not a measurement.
{"formula": "Cs4HBrCl2", "space_group": "P2/m", "property": "orbital make-up of the electronic states", "method": {"name": "r²SCAN+rVV10, with Löwdin's projections of the states", "program": "our DFT code", "known_error": "In our tests on 61 crystals, our DFT code and VASP agreed within 0.05 eV on a centre and 1 point on a share nine times in ten, but another choice of orbitals often changes a share by 10 to 60% of itself, and typically moves a centre by 0.1 eV, or by 0.3 for an early metal's d and 0.7 for a metal's p."}, "notes": ["Our DFT code projects the states on free atoms' orbitals, made orthogonal by Löwdin's method, and our own script averages over energy, so counts and shares are approximate.", "A shell's centre is the mean energy of the middle 80% of its filled states, over all its element's atoms, and its marks are the means around their 10% and 90% points. Its count includes its share of the bonds, so a formally empty shell has one too.", "Energies are from the valence-band top, and states are counted down to −12 eV, or −17 for Cs 5p, Br 4p and Cl 3p. A shell may have gaps between its marks, so its centre is a mean and needn't be a level. Weight in a distant band can pull a mark far out, and the centre too.", "The shares of the highest filled and the lowest empty state are means over any states that are degenerate with them. Those within 0.3 eV can differ, since a flatter band nearby can outweigh that state.", "The empty d shell of Cs isn't projected on, so the other atoms' shares take in part of that weight.", "These states are calculated without spin–orbit coupling, which would split Br 4p and Cs 5p.", "The remaining notes are on the crystal's structure and ground state.", "The gap in r²SCAN+rVV10 is typically 20 to 30% too narrow, by our tests."], "caution": "Some of these results are doubtful; see the notes after them.", "values": {"filled_shells": {"Cs 5p": {"electrons_per_atom": 6.0, "centre_eV": -8.1, "lower_mark_eV": -8.3, "upper_mark_eV": -8.0}, "H 1s": {"electrons_per_atom": 1.6, "centre_eV": -0.09, "lower_mark_eV": -0.2, "upper_mark_eV": 0.0}, "Br 4p": {"electrons_per_atom": 5.8, "centre_eV": -2.25, "lower_mark_eV": -2.7, "upper_mark_eV": -2.1}, "Cl 3p": {"electrons_per_atom": 5.8, "centre_eV": -2.53, "lower_mark_eV": -2.8, "upper_mark_eV": -2.3}}, "shares_within_0.3_eV_of_the_valence_band_top_percent": {"H 1s": 79, "Cl 3p": 1, "the rest": 20}, "shares_within_0.3_eV_of_the_conduction_band_bottom_percent": {"H 1s": 2, "the rest": 98}, "shares_of_the_highest_filled_state_percent": {"H 1s": 86, "Cl 3p": 1, "the rest": 12}, "shares_of_the_lowest_empty_state_percent": {"the rest": 100}}, "structure": {"cell": {"a": 8.462, "b": 4.887, "c": 8.476, "beta": 109.42}, "sites": [["Cs", "2m", 0.2514, 0, 0.7655], ["Cs", "2n", 0.2434, 0.5, 0.2353], ["H", "1a", 0, 0, 0], ["Br", "1f", 0, 0.5, 0.5], ["Cl", "1e", 0.5, 0.5, 0], ["Cl", "1g", 0.5, 0, 0.5]], "relaxed_in": "r²SCAN+rVV10", "starting_structure": "a calculated one from the Alexandria database"}, "ground_state": {"method": "r²SCAN+rVV10", "program": "our DFT code", "energy_above_hull_meV_per_atom": 52, "magnetic_order": "none"}, "notes_on_the_results": {"notes": ["The highest energy at which Cs 5p holds most of the states is −7.91 eV, and the next band begins 4.95 eV above that.", "The rest of the states lies in shells that aren't named, such as most elements' outer s, or in no orbital, as between the atoms. At the conduction-band bottom it is so large that the named shells are a poor description. Most metals' empty p shells aren't projected on, so their neighbours' counts and shares take in part of that weight."]}, "run_times": {"this_property": ["Our DFT code, r²SCAN+rVV10 single point with density of states (8 atoms, 80 k-points, 588-point k-mesh for the density of states): 36 s on 16 vCPUs (Intel Xeon)."]}}